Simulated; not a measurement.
{"formula": "Ba2TiOF6", "space_group": "Cc", "property": "Seebeck coefficient against doping and temperature", "of": {"carriers": "holes"}, "method": {"name": "Boltzmann equation at a constant relaxation time, on r²SCAN's bands with spin–orbit coupling", "program": "The DFT code and BoltzTraP2 26.3.1"}, "notes": ["BoltzTraP2 interpolated the bands from 116 k-points that symmetry leaves distinct, and misses further points near the edges by about 1 meV.", "Each mass is that of one parabolic band with as many holes and the same conductivity or Seebeck coefficient.", "While one sign of carrier conducts, the coefficient depends on how the relaxation time changes with energy, and not on its length. The second set of values has scattering in proportion to the density of states, which in doped crystals missed measurements by more, nearly always falling short, and sometimes had the wrong sign.", "The highest power factor is sought among the dopings of 10¹⁷ to 10²¹ per cm³ that give the coefficient the carriers' own sign, and leave the Fermi level within 0.5 eV of the gap.", "Doping only moves the Fermi level in the static crystal's bands, which is crude at 10²¹ per cm³. Phonon drag and polarons are left out, and whether the crystal can be so doped or so heated isn't calculated.", "The remaining notes are on the crystal's structure and ground state.", "In a wide-gap oxide of Ti, V, Nb, Ta, Mo or W, the gap in r²SCAN is typically 0 to 15% below the measured edge of absorption, by our tests."], "caution": "Some of these results are doubtful; see the notes after them.", "structure": {"cell": {"a": 11.411, "b": 9.306, "c": 7.224, "beta": 126.73}, "sites": [["Ba", "4a", 0, 0.1203, 0], ["Ba", "4a", 0.2027, 0.3265, 0.655], ["Ti", "4a", 0.3767, 0.0063, 0.569], ["O", "4a", 0.3723, 0.0632, 0.7934], ["F", "4a", 0.0018, 0.1456, 0.3719], ["F", "4a", 0.0584, 0.4053, 0.1771], ["F", "4a", 0.1872, 0.0863, 0.8903], ["F", "4a", 0.2814, 0.1823, 0.3906], ["F", "4a", 0.3165, 0.4585, 0.0477], ["F", "4a", 0.4769, 0.1687, 0.209]], "relaxed_in": "r²SCAN", "starting_structure": "a measured one from the Crystallography Open Database"}, "values": {"net_doping_per_cm3": [1e+18, 1e+19, 1e+20, 1e+21], "seebeck_coefficient_microvolt_per_K": {"300 K": [692, 493, 293, 80], "600 K": [736, 538, 339, 137], "900 K": [777, 578, 380, 181]}, "seebeck_coefficient_with_scattering_by_density_of_states_microvolt_per_K": {"300 K": [702, 503, 303, 78], "600 K": [728, 530, 330, 122], "900 K": [761, 563, 364, 161]}, "seebeck_coefficient_by_axis_microvolt_per_K": {"best conducting": {"300 K": [691, 493, 292, 79], "600 K": [733, 534, 335, 132], "900 K": [768, 570, 371, 170]}, "second": {"300 K": [931, 734, 540, 342], "600 K": [950, 751, 552, 341], "900 K": [968, 769, 570, 368]}, "third": {"300 K": [939, 742, 549, 356], "600 K": [925, 727, 527, 316], "900 K": [971, 773, 574, 374]}}, "conductivity_over_relaxation_time_1e18_per_ohm_m_s": {"300 K": [0.014, 0.14, 1.3, 11], "600 K": [0.0073, 0.073, 0.71, 5.7], "900 K": [0.004, 0.04, 0.4, 3.4]}, "conductivity_over_relaxation_time_by_axis_1e18_per_ohm_m_s": {"best conducting": {"300 K": [0.041, 0.41, 4.0, 32], "600 K": [0.022, 0.21, 2.1, 17], "900 K": [0.012, 0.12, 1.1, 9.5]}, "second": {"300 K": [5.5e-05, 0.00055, 0.0057, 0.1], "600 K": [0.0002, 0.002, 0.02, 0.24], "900 K": [0.00028, 0.0028, 0.029, 0.3]}, "third": {"300 K": [5.4e-05, 0.00054, 0.0056, 0.1], "600 K": [0.00017, 0.0017, 0.017, 0.2], "900 K": [0.00023, 0.0023, 0.023, 0.24]}}, "fermi_level_below_the_valence_band_top_eV": {"300 K": [-0.17, -0.11, -0.05, 0.03], "600 K": [-0.38, -0.26, -0.14, -0.01], "900 K": [-0.62, -0.44, -0.26, -0.08]}, "conductivity_mass_in_electron_masses": {"300 K": [2.1, 2.1, 2.1, 2.6], "600 K": [3.9, 3.9, 4.0, 4.9], "900 K": [7.0, 7.0, 7.1, 8.4]}, "seebeck_mass_in_electron_masses": {"300 K": [4.6, 4.6, 4.5, 2.8], "600 K": [3.3, 3.3, 3.2, 2.7], "900 K": [3.0, 3.0, 3.0, 2.7]}, "highest_power_factor_over_relaxation_time_1e10_W_per_m_K2_s": {"300 K": 15, "600 K": 13, "900 K": 11}, "doping_at_that_power_factor_per_cm3": {"300 K": 3e+20, "600 K": 5e+20, "900 K": 8e+20}, "seebeck_coefficient_at_that_power_factor_microvolt_per_K": {"300 K": 197, "600 K": 202, "900 K": 201}, "gap_of_these_bands_eV": 4.45}, "ground_state": {"method": "r²SCAN", "program": "dft", "energy_above_hull_meV_per_atom": 7, "magnetic_order": "none"}, "notes_on_the_results": {"notes": ["The bands have a gap of 4.45 eV, against a gap of 4.45 eV without spin–orbit coupling.", "Within 0.3 eV of their top, the valence bands have maxima at the zone-boundary point k = (0, 1, 0) (one valley), at Γ (one valley, 0.10 eV lower), at Γ (one valley, 0.22 eV lower) and at the zone-boundary point k = (1, 0, −0.5) (one valley, 0.29 eV lower). Here k is in the reciprocal axes of the conventional cell. Valleys with a barrier of under 15 meV between them count as one.", "The values without an axis are for grains of all orientations side by side. In so low a symmetry the axes are the conductivity's principal ones, which are found anew at each doping and temperature. It can conduct under 5% as well along the second and along the third as it does at best, so the coefficient there is of little use."], "on_the_method": {"known_error": "In our only tests with gaps over 1 eV in r²SCAN, on three oxides and TiCoSb, whose gaps reach 2.2 eV, it fell short of all 14 measured coefficients, typically by a third."}}, "run_times": {"this_property": ["r²SCAN+SOC single point with band energies, 2 runs (20 atoms, 32 k-points): 45 s (bands at 39 k-points) and 93 s (bands at 105 k-points) on 16 vCPUs (AMD EPYC).", "BoltzTraP2, band interpolation and Boltzmann transport (20 atoms, 42 bands, 116 irreducible k-points): 7 s on 4 vCPUs (AMD EPYC).", "BoltzTraP2, band interpolation and search for valleys (20 atoms, 42 bands, 116 irreducible k-points): 2 s on 4 vCPUs (AMD EPYC).", "Together these used 37 vCPU-minutes."]}}